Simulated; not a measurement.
{"formula": "CsRb2CeF6", "space_group": "P2_1/c", "property": "electric field gradients and quadrupole couplings", "method": {"name": "r²SCAN+U (U = 1 eV on Ce)", "program": "dft", "known_error": "In our tests on 74 crystals, none a known magnet or with a U, 83 quadrupole couplings lay typically 10% from the measured ones, but small ones can be far off, and in four salts with nearly degenerate d orbitals Fe's Mössbauer splittings were mostly 1.6 to 3 times too large."}, "notes": ["The gradients are for atoms at rest. Vzz is the tensor's principal value of largest size. A coupling is the size of eQVzz/h, for the isotope's tabulated quadrupole moment Q (Stone, IAEA, INDC(NDS)-0833, 2021). A site's number counts its element's sites in the structure's order.", "Spin–orbit coupling is left out, which can move the gradients at and beside Ce. In our tests it moved some heavy elements' by next to nothing, and Bi's in Bi₂Se₃ by over half.", "The gradients are those of the magnetic state, whose order, uneven filling of the orbitals or slight distortion can give a site a gradient or an asymmetry that the structure's symmetry forbids. Where it makes a site's atoms differ, the largest is given. An NQR line leaves out the hyperfine field of that order, which would split it.", "The remaining notes are on the crystal's structure and ground state.", "In our tests on UO₂, CeO₂ and CeF₃, the gap in r²SCAN+U was about 1 to 3 eV too narrow (against the measured gaps in Chen and Kaltsoyannis, J. Phys. Chem. C 126, 11426, 2022; Lukens et al., Chemical Science, 2023; and Itoh et al., Journal of Luminescence, 2009).", "r²SCAN+U can choose the wrong magnetic order, or give one to a crystal that really has none."], "caution": "Some of these results are doubtful; see the notes after them.", "values": {"sites": {"Cs": {"Vzz_1e21_V_per_m2": -10.5, "asymmetry": 0.17, "isotope": "133Cs", "quadrupole_coupling_size_MHz": 0.872, "highest_NQR_line_MHz": 0.186}, "Rb": {"Vzz_1e21_V_per_m2": -3.95, "asymmetry": 0.82, "Vzz_axis": "at 47° to its shortest bond (to F)", "isotope": "87Rb", "quadrupole_coupling_size_MHz": 12.8, "highest_NQR_line_MHz": 7.06}, "Ce": {"Vzz_1e21_V_per_m2": null}, "F1": {"Vzz_1e21_V_per_m2": 0.65, "asymmetry": 0.82}, "F2": {"Vzz_1e21_V_per_m2": -0.54, "asymmetry": 0.13}, "F3": {"Vzz_1e21_V_per_m2": 0.26, "asymmetry": 0.27}}}, "structure": {"cell": {"a": 6.777, "b": 7.178, "c": 11.56, "beta": 123.78}, "sites": [["Cs", "2a", 0, 0, 0], ["Rb", "4e", 0.2169, 0.0428, 0.7297], ["Ce", "2d", 0.5, 0, 0.5], ["F", "4e", 0.1792, 0.1564, 0.4697], ["F", "4e", 0.2412, 0.7498, 0.3988], ["F", "4e", 0.4126, 0.0989, 0.2865]], "relaxed_in": "r²SCAN+U (U = 1 eV on Ce)", "starting_structure": "a calculated one from the Alexandria database"}, "ground_state": {"method": "r²SCAN+U", "program": "dft", "energy_above_hull_meV_per_atom": 30, "magnetic_order": "ferromagnetic", "kind_of_order_is_decided_in_this_method": false}, "notes_on_the_results": {"notes": ["In 10²¹ V/m², Vzz comes out as −6.37 (asymmetry 0.73) at Ce. That isn't given as a value, since the f shell may be partly filled, and this calculation can't be relied on for which of its orbitals are filled.", "Where the asymmetry is near 1, Vzz's sign and axis say little.", "The remaining notes are on the crystal's structure and ground state.", "The magnetic order is undecided, since the lowest states are too close to rank with confidence.", "The electrons with a U may settle in several states, and this is the lowest that a search found in this cell."]}, "run_times": {"this_property": ["r²SCAN+U single point with electric field gradients (20 atoms, 96 k-points, spin-polarised): 53 s on 16 vCPUs (Intel Xeon)."]}}